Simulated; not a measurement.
{"formula": "Hf4PtGa", "space_group": "P4/mcc", "property": "Bader charges", "method": {"name": "r²SCAN, with Bader's analysis of the density", "program": "our DFT code", "known_error": "In our tests on over 100 crystals, our DFT code's and VASP's mean charges of an element differed by 0.01 e in the median, and by about 0.3 e at most, in perchlorates, where our DFT code's match a calculation with all the electrons."}, "notes": ["A Bader charge is not an oxidation state: in a salt it's usually smaller, and in an alloy it also counts how the atoms share the space.", "Our own script averages the atoms' charges, and gives any maximum of the density on a bond between two like atoms of a non-metal or metalloid to those atoms.", "Electrons between the atoms, as in an electride, count as an atom's unless the density has a maximum there.", "The values leave out spin–orbit coupling."], "caution": "The crystal's structure or ground state is in some doubt; see the notes after the results.", "values": {"mean_charges_e": {"Hf": 0.9, "Pt": -2.0, "Ga": -1.6}, "mean_basin_volumes_Å3": {"Hf": 18.3, "Pt": 23.6, "Ga": 21.5}}, "structure": {"cell": {"a": 6.632, "c": 5.377}, "sites": [["Hf", "8m", 0.1564, 0.3405, 0], ["Pt", "2a", 0, 0, 0.25], ["Ga", "2c", 0.5, 0.5, 0.25]], "relaxed_in": "r²SCAN", "starting_structure": "a calculated one from the Alexandria database"}, "ground_state": {"method": "r²SCAN", "program": "our DFT code", "energy_above_hull_meV_per_atom": 33, "magnetic_order": "ferromagnetic", "kind_of_order_is_decided_in_this_method": false}, "notes_on_the_results": {"notes": ["The remaining notes are on the crystal's structure and ground state.", "DFT often gives a metal weak moments that the real one lacks, so this one's may not be real.", "The moments vanish in a run with spin–orbit coupling, so the magnetic order that is given may exist only without it."]}, "run_times": {"this_property": ["Our DFT code, r²SCAN single point with Bader charges (12 atoms, 360 k-points, spin-polarised): 55 s on 16 vCPUs (Intel Xeon)."]}}